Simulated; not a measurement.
{"formula": "SrPd3P", "space_group": "Cm", "property": "electric field gradients and quadrupole couplings", "method": {"name": "r²SCAN", "program": "dft", "known_error": "In our tests on 74 crystals, 83 quadrupole couplings of various elements lay typically 10% from the measured ones, and within 25% four times in five, though small ones can be far off."}, "notes": ["The gradients are for atoms at rest. Vzz is the tensor's principal value of largest size. A coupling is the size of eQVzz/h, for the isotope's tabulated quadrupole moment Q (Stone, IAEA, INDC(NDS)-0833, 2021). A site's number counts its element's sites in the structure's order."], "caution": "Some of these results are doubtful; see the notes after them.", "structure": {"cell": {"a": 9.691, "b": 8.83, "c": 4.423, "beta": 90.47}, "sites": [["Sr", "2a", 0, 0, 0], ["Sr", "2a", 0.4813, 0, 0.0063], ["Pd", "2a", 0.2414, 0, 0.4513], ["Pd", "2a", 0.7418, 0, 0.5363], ["Pd", "4b", 0.0617, 0.2504, 0.5161], ["Pd", "4b", 0.2426, 0.2778, 0.0261], ["P", "4b", 0.3239, 0.247, 0.5283]], "relaxed_in": "r²SCAN", "starting_structure": "a calculated one from the Alexandria database"}, "values": {"sites": {"Sr1": {"Vzz_1e21_V_per_m2": 1.57, "asymmetry": 0.71, "Vzz_axis": "at 78° to its shortest bond (to Pd)", "isotope": "87Sr", "quadrupole_coupling_size_MHz": 11.6, "highest_NQR_line_MHz": 1.85}, "Sr2": {"Vzz_1e21_V_per_m2": -1.54, "asymmetry": 0.1, "Vzz_axis": "towards a neighbouring Pd", "isotope": "87Sr", "quadrupole_coupling_size_MHz": 11.4, "highest_NQR_line_MHz": 1.89}, "Pd1": {"Vzz_1e21_V_per_m2": null}, "Pd2": {"Vzz_1e21_V_per_m2": null}, "Pd3": {"Vzz_1e21_V_per_m2": null}, "Pd4": {"Vzz_1e21_V_per_m2": null}, "P": {"Vzz_1e21_V_per_m2": -1.82, "asymmetry": 1.0}}}, "ground_state": {"method": "r²SCAN", "program": "dft", "energy_above_hull_meV_per_atom": 11, "magnetic_order": "none"}, "notes_on_the_results": {"notes": ["In 10²¹ V/m², Vzz comes out as −9.55 (asymmetry 0.45) at Pd1, −6.66 (asymmetry 0.87) at Pd2, −9.14 (asymmetry 0.21) at Pd3 and −8.24 (asymmetry 0.50) at Pd4. That isn't given as a value, since it's what is left of large parts that cancel, on which our codes have disagreed.", "At P, a coarser mesh of k-points may change the gradient by up to a quarter, or by 0.04 × 10²¹ V/m² where it is small.", "Where the asymmetry is near 1, Vzz's sign and axis say little.", "The remaining notes are on the crystal's structure and ground state.", "The crystal lies 11 meV per atom above another structure of this formula, one from OQMD in space group I4_1md."]}, "run_times": {"this_property": ["r²SCAN single point with electric field gradients, 2 runs (10 atoms): 32 s (1,000 k-points) and 41 s (2,200 k-points) on 16 vCPUs (AMD EPYC)."]}}